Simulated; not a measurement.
{"formula": "Ni4AuZn3", "space_group": "Pmma", "property": "Mössbauer parameters", "of": {"nucleus": "197Au"}, "method": {"name": "r²SCAN", "program": "dft", "known_error": "Those of linear gold(I) were 11 to 38% too small, and those of square-planar gold(III) up to 1.9 mm/s off, most of all where the measured one is near zero."}, "notes": ["Spin–orbit coupling is left out, which can move the gradients at and beside Au. In our tests it moved some heavy elements' by next to nothing, and Bi's in Bi₂Se₃ by over half.", "The line was fitted to shifts from −1.47 to +2.45 mm/s, so one outside that range may be further off."], "structure": {"cell": {"a": 8.347, "b": 5.465, "c": 4.29}, "sites": [["Ni", "4g", 0, 0.2645, 0], ["Ni", "4k", 0.25, 0.2621, 0.3809], ["Au", "2c", 0, 0, 0.5], ["Zn", "2d", 0, 0.5, 0.5], ["Zn", "2e", 0.25, 0, 0.904], ["Zn", "2f", 0.25, 0.5, 0.8934]], "relaxed_in": "r²SCAN", "starting_structure": "a calculated one from the Alexandria database"}, "values": {"sites": {"Au": {"isomer_shift_mm_per_s": null, "quadrupole_splitting_mm_per_s": -0.32, "Vzz_1e21_V_per_m2": -2.92, "asymmetry": 0.43, "Vzz_axis": "at 48° to its shortest bond (to Ni)"}}}, "ground_state": {"method": "r²SCAN", "program": "dft", "energy_above_hull_meV_per_atom": 45, "magnetic_order": "none"}, "notes_on_the_results": {"notes": ["The parameters are for atoms at rest. Velocities are for the γ ray of 77.3 keV. The splitting has the sign of eQVzz, for the ground level's tabulated quadrupole moment Q of +547 mb (Stone, IAEA, INDC(NDS)-0833, 2021).", "At Au the isomer shift comes out as +3.14 mm/s.", "By Löwdin's projections in the DFT code, Au's d orbitals hold 9.70 electrons, and dxy + dx²−y² − (dxz + dyz)/2 − dz² is 0.00, with z along the axis of Vzz. These counts move charge from anions to cations, so they compare only between sites with like neighbours, and to about 0.03 electron. A positive imbalance makes Vzz more positive, but uneven p orbitals, which aren't counted, often outweigh it.", "The isomer shift is against a source in Pt, from the density at the nucleus by a straight line that is fitted to the measured shifts of 12 sites. It misses those by nearly a fifth of their range, so the shift isn't given as a value."]}, "run_times": {"this_property": ["r²SCAN single point with electric field gradients (16 atoms, 972 k-points): 4.1 min on 4 vCPUs (Intel Xeon).", "r²SCAN single point with electric field gradients on a coarser k-mesh as a check (16 atoms, 480 k-points): 34 s on 4 vCPUs (Intel Xeon).", "r²SCAN single point (16 atoms, 480 k-points): 25 s on 16 vCPUs (AMD EPYC).", "Together these used 25 vCPU-minutes."]}}